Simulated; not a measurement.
{"formula": "C14H12Cl2OS", "space_group": "P1", "property": "refractive index and optical absorption", "method": {"name": "r²SCAN+rVV10 by independent particles, moved to HSE06's gap, without excitons, local fields, phonons or spin–orbit coupling", "program": "dft", "known_error": "In our tests on three crystals of molecules or rare-gas atoms the refractive index was 6 to 9% too high, partly because their relaxed cells are denser than the measured ones."}, "notes": ["Local fields, which are strong in a molecule or a molecular ion, would lower the index most along its bonds, and can halve the birefringence, though they hardly changed a carbonate's.", "The onsets rest on HSE06's gap, which is too narrow in such crystals, and leave out excitons, which lower a real edge and so take back much of that error, or reverse it. In our two tests, that gap lay 0.3 and 0.4 eV above the measured edge of absorption.", "Coordinates of k are in the reciprocal axes of the conventional cell.", "The remaining notes are on the crystal's structure and ground state.", "In a crystal of molecules, the gap in r²SCAN+rVV10 was typically 35 to 45% narrower than by G₀W₀ in our tests."], "values": {"refractive_index_at_long_wavelengths": 1.79, "electronic_permittivity": 3.21, "refractive_index_at_589_nm": 1.84, "refractive_index_at_589_nm_by_polarisation": {"at 57° from b": 1.77, "at 41° from b": 1.81, "at 19° from c": 1.92}, "birefringence_at_long_wavelengths": 0.131, "birefringence_at_589_nm": 0.15, "abbe_number": 25, "onset_of_direct_absorption_at_1_per_μm_eV": 4.55, "onset_above_band_gap_eV": 0.03, "onset_of_direct_absorption_at_10_per_μm_eV": 4.58, "direct_absorption_at_589_nm_per_μm": 0, "efficiency_of_an_ideal_solar_cell_0.5_μm_thick_by_direct_absorption_percent": 0.0}, "structure": {"cell": {"a": 8.915, "b": 9.585, "c": 9.831, "alpha": 83.82, "beta": 62.31, "gamma": 62.04}, "sites": [["C", "1a", 0, 0, 0], ["C", "1a", 0.001, 0.0186, 0.8576], ["C", "1a", 0.0392, 0.3, 0.308], ["C", "1a", 0.0527, 0.3776, 0.7175], ["C", "1a", 0.0556, 0.393, 0.8553], ["C", "1a", 0.1179, 0.4024, 0.2766], ["C", "1a", 0.16, 0.1362, 0.2647], ["C", "1a", 0.2128, 0.2594, 0.5959], ["C", "1a", 0.2208, 0.2932, 0.8694], ["C", "1a", 0.3171, 0.343, 0.2016], ["C", "1a", 0.3524, 0.6274, 0.6222], ["C", "1a", 0.359, 0.0755, 0.1903], ["C", "1a", 0.3764, 0.1591, 0.611], ["C", "1a", 0.3753, 0.6394, 0.7498], ["C", "1a", 0.3829, 0.1762, 0.7471], ["C", "1a", 0.3972, 0.4563, 0.1764], ["C", "1a", 0.4229, 0.4781, 0.3142], ["C", "1a", 0.437, 0.1788, 0.1588], ["C", "1a", 0.4678, 0.6566, 0.4799], ["C", "1a", 0.5131, 0.6796, 0.7335], ["C", "1a", 0.5636, 0.0699, 0.7597], ["C", "1a", 0.6076, 0.6937, 0.464], ["C", "1a", 0.6331, 0.7036, 0.591], ["C", "1a", 0.7272, 0.1043, 0.6528], ["C", "1a", 0.8807, 0.8092, 0.0384], ["C", "1a", 0.881, 0.8291, 0.8963], ["C", "1a", 0.9398, 0.9342, 0.8078], ["C", "1a", 0.9399, 0.8953, 0.0882], ["H", "1a", 0.0476, 0.0645, 0.0403], ["H", "1a", 0.0522, 0.0966, 0.7855], ["H", "1a", 0.0243, 0.5301, 0.3112], ["H", "1a", 0.1, 0.0553, 0.2884], ["H", "1a", 0.2093, 0.2438, 0.4902], ["H", "1a", 0.2235, 0.3054, 0.9766], ["H", "1a", 0.2442, 0.5965, 0.6359], ["H", "1a", 0.2873, 0.6165, 0.861], ["H", "1a", 0.2995, 0.4908, 0.4246], ["H", "1a", 0.2963, 0.5734, 0.1656], ["H", "1a", 0.4537, 0.9479, 0.156], ["H", "1a", 0.5003, 0.0667, 0.5158], ["H", "1a", 0.535, 0.4164, 0.0708], ["H", "1a", 0.5374, 0.0819, 0.8788], ["H", "1a", 0.5919, 0.1321, 0.1004], ["H", "1a", 0.6126, 0.9451, 0.7251], ["H", "1a", 0.6969, 0.7143, 0.352], ["H", "1a", 0.7392, 0.1171, 0.5369], ["H", "1a", 0.7446, 0.7293, 0.579], ["H", "1a", 0.8343, 0.728, 0.1081], ["H", "1a", 0.8399, 0.7606, 0.8532], ["H", "1a", 0.8842, 0.3485, 0.3664], ["H", "1a", 0.925, 0.4555, 0.7056], ["H", "1a", 0.9286, 0.4806, 0.9528], ["O", "1a", 0.6118, 0.6485, 0.1759], ["O", "1a", 0.9712, 0.7941, 0.5705], ["S", "1a", 0.4313, 0.666, 0.314], ["S", "1a", 0.9685, 0.9406, 0.6146], ["Cl", "1a", 0.5375, 0.6961, 0.8954], ["Cl", "1a", 0.6335, 0.3114, 0.3084], ["Cl", "1a", 0.7033, 0.2817, 0.7212], ["Cl", "1a", 0.9422, 0.8675, 0.2654]], "relaxed_in": "r²SCAN+rVV10", "starting_structure": "a measured one from the Crystallography Open Database"}, "ground_state": {"method": "r²SCAN+rVV10", "program": "dft", "energy_above_hull_meV_per_atom": 207, "magnetic_order": "none"}, "notes_on_the_results": {"notes": ["Every transition is moved up by 0.86 eV, which makes the least direct gap 4.55 eV, as in HSE06. The band gap in HSE06 is 4.52 eV, and without phonons nothing is absorbed between the two.", "The transition across r²SCAN+rVV10's least direct gap, at the zone-boundary point k = (0, 0.5, −0.5), is weak: its Kane energy 2|p|²/m is 0.13 eV, as a mean over polarisations. The first transition at that point whose mean Kane energy is 1 eV or more lies 1.09 eV higher. But absorption is strong just above that gap, so the transition across the least direct gap doesn't describe the edge.", "The polarisations' onsets lie close together: their spread, from where one reaches 1 per μm to where all do, is 0.04 eV.", "Up to 12 eV, the mean ε₂, smoothed by 0.1 eV, has peaks of 1.6 at 4.9 eV and 7.1 at 6.2 eV."]}, "run_times": {"this_property": ["HSE06 single point with band energies (60 atoms, 12 k-points, bands at 6 k-points): 45 s on 32 vCPUs (Intel Xeon).", "r²SCAN+rVV10 single point with independent-particle optics (60 atoms, 36 k-points, 246 bands, k·p interpolation between the k-points): 75 s on 16 vCPUs (Intel Xeon).", "r²SCAN+rVV10 single point with independent-particle optics (60 atoms, 36 k-points, 1 k-point for the optics, 93 empty bands): 42 s on 16 vCPUs (AMD EPYC).", "Together these used 55 vCPU-minutes."]}}